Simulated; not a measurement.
{"formula": "PtAs2", "space_group": "Pa-3", "property": "point defect", "of": {"defect": "N on As's site"}, "method": {"name": "HSE06 supercell at one k-point, with the atoms held where r²SCAN left them after a search in PBEsol, and corrected for its size", "program": "VASP 6.6.1, with our DFT code for the band gap and the permittivities, and pydefect 0.10.1 for the correction", "known_error": "This sort of defect wasn't checked systematically, but donors' levels deeper than 0.1 eV were 0.3 eV from measured ones on average, and anion vacancies' 0.5 eV."}, "notes": ["An electron that might trap itself beside it wasn't sought. Only the nearest neighbours are listed, so longer bonds may be left out."], "caution": "The crystal's structure or ground state is in some doubt; see the notes after the results.", "structure": {"cell": {"a": 6.009}, "sites": [["Pt", "4a", 0, 0, 0], ["As", "8c", 0.384, 0.384, 0.384]], "relaxed_in": "r²SCAN", "starting_structure": "a measured one from the Crystallography Open Database"}, "values": {"host_band_gap_eV": 0.61, "stable_charges": [0], "transition_levels": []}, "ground_state": {"method": "r²SCAN", "program": "our DFT code", "energy_above_hull_meV_per_atom": 0, "magnetic_order": "none"}, "notes_on_the_results": {"notes": ["Charges from +2 to −2 were calculated, in a supercell of 48 atoms whose images lie 10.4 Å apart. There, at one mean-value k-point, away from Γ, VASP relaxed 15 defect structures with PBEsol, and then, with r²SCAN, the best at each charge that the defect held. A relaxation stops, often at its first step in the second functional, once it is predicted to gain under 4 meV more in the first or 8 meV in the second, and that gain is counted. One that runs out of steps may have up to 50 meV left. The size correction (after Kumagai and Oba) uses a static permittivity of 27.", "VASP then ran HSE06 on one of the defect's structures and on the perfect cell, with the atoms held. Those are the states that were stable in r²SCAN or might become so, and the hybrid hasn't tested any other charge. The valence-band top is the perfect cell's highest level, moved by r²SCAN's step from its k-point to the true top, and the gap of 0.6 eV is HSE06's by our DFT code. These values leave out spin–orbit coupling, which widens the ground state's gap by 0.02 eV.", "The defect is neutral at every Fermi level, with no level found in the gap. No positive state was found to be stable in the gap. No negative state was found to be stable in the gap.", "Counting from the valence-band top, the study from r²SCAN's energies, in the same gap, has no level in the gap.", "At a charge of 0, it has 1 As at 1.95 Å and 3 Pt at 2.43 Å, where As had 1 As at 2.42 Å and 3 Pt at 2.51 Å.", "The remaining notes are on the crystal's structure and ground state.", "In r²SCAN, a gap as narrow as this crystal's is often half the real one, or less."]}, "run_times": {"this_property": ["Our DFT code, r²SCAN single point (12 atoms, 54 k-points): 7 s on 4 vCPUs (AMD EPYC).", "Our DFT code, HSE06 single point with band energies (12 atoms, 5×5×5 k-mesh, bands at 3 k-points): 2.0 min on 16 vCPUs (AMD EPYC).", "Our DFT code, r²SCAN single point with band energies (12 atoms, 5×5×5 k-mesh, bands at 4 k-points): 7 s on 4 vCPUs (AMD EPYC).", "Our DFT code, r²SCAN DFPT Γ-point phonons, permittivity and Born charges with their ground state (12 atoms, 5×5×5 k-mesh, further k-points of its own for the field's response): 61 s on 16 vCPUs (Intel Xeon).", "pydefect, finite-size charge corrections, 12 runs: 2 to 3 s each on 4 vCPUs (AMD EPYC), summing to 25 s.", "Its runs, timed or not, include those on the perfect crystal, and the semilocal search for the defect's structures."]}}